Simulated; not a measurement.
{"series": "Core levels of the products of the adsorption of HCl on the metals, nitrides and oxides that meet in selective deposition", "what_changes": "the surface", "about": "These values are gathered from the members' own records, and the series may have further members that aren't given here. A pair of members is compared in the methods that have both. The methods disagree on it if two put it in opposite orders, each by more than any stated margin, and it's otherwise too close to tell if one is within that margin. Signs are counted likewise. A percentage is null where the mean size is within the margin. Agreement between methods doesn't show that they're right.", "quantities": [{"quantity": "Cl 2p3/2 binding energy from the Fermi level, in eV", "methods_and_checks": ["Plane-wave PAW DFT in VASP 6.6.1, as the difference of total energies with and without a core hole, corrected on a surface for the hole's periodic images. Each functional takes the same structure, which r²SCAN+rVV10 in our DFT code relaxed, mostly from a learned potential's proposal. Each element's binding energies are tied to one measured line, so the functionals' agreement on their size shows little, and it's their changes between members that test them. The runs have a frozen core, and on our test molecules r²SCAN's 2p shifts of Al, Si, P and S were on average 6 to 7% larger than all-electron PySCF's, by up to 0.6 eV, and some metals' were off by as large a share or more. A small shift whose initial- and final-state parts nearly cancel can be off by a larger one. A member with unlike atoms of an element gives the sort that its note names. Unless the quantity names an element, that atom can be of another element from one member to the next, as the one that binds comes first. Outside metals each face has its own zero, its vacuum level, so a change of binding energy between faces includes that of their potentials, and spectra wouldn't show it as it stands. Members can differ in their site and coverage, and their own records have the known errors."], "members": [{"member": "bare Co(0001)", "note": "2p3/2 of Cl, bonded to 3 Co of the surface", "r²SCAN": 198.68, "RPBE": 198.74, "PBEsol": 198.74}, {"member": "bare Ru(0001)", "note": "2p3/2 of Cl, bonded to 3 Ru of the surface", "r²SCAN": 198.86, "RPBE": 198.94, "PBEsol": 198.98}, {"member": "Ru(0001), with a quarter layer of O in hcp hollows (2×2)", "note": "2p3/2 of Cl, bonded to 3 Ru of the surface", "r²SCAN": 198.5, "RPBE": 198.6, "PBEsol": 198.66}, {"member": "bare Mo(110)", "note": "2p3/2 of Cl, bonded to 3 Mo of the surface", "r²SCAN": 199.38, "RPBE": 199.41, "PBEsol": 199.45}, {"member": "Mo(110), with half a layer of O in threefold hollows (2×1)", "note": "2p3/2 of Cl, bonded to 3 Mo of the surface", "r²SCAN": 198.86, "RPBE": 198.93, "PBEsol": 198.99}, {"member": "bare W(110)", "note": "2p3/2 of Cl, bonded to 3 W of the surface; its sort is unchecked against measurements", "r²SCAN": 199.58, "RPBE": 199.63, "PBEsol": 199.66}, {"member": "bare TiN(100)", "note": "2p3/2 of Cl, bonded to Ti of the surface; its sort is unchecked against measurements", "r²SCAN": 198.04, "RPBE": 198.03, "PBEsol": 197.99}], "agreement": {"margin": 0.1, "all methods": {"on_each_member's_sign": {"agree": 7, "disagree": 0}, "on_each_pair's_order": {"agree": 19, "disagree": 0, "too_close_to_tell": 2}}, "RPBE against r²SCAN": {"on_each_member's_sign": {"agree": 7, "disagree": 0}, "on_each_pair's_order": {"agree": 20, "disagree": 0, "too_close_to_tell": 1}, "mean_difference": 0.0543, "mean_absolute_difference_as_percent_of_the_mean_size": 0.0, "mean_absolute_difference_in_changes_between_members_as_percent_of_their_mean_size": 6.9}, "PBEsol against r²SCAN": {"on_each_member's_sign": {"agree": 7, "disagree": 0}, "on_each_pair's_order": {"agree": 19, "disagree": 0, "too_close_to_tell": 2}, "mean_difference": 0.0814, "mean_absolute_difference_as_percent_of_the_mean_size": 0.0, "mean_absolute_difference_in_changes_between_members_as_percent_of_their_mean_size": 12.5}}}, {"quantity": "shift from free HCl's Cl bonded to H, in eV", "methods_and_checks": ["Plane-wave PAW DFT in VASP 6.6.1, as the difference of total energies with and without a core hole, corrected on a surface for the hole's periodic images. Each functional takes the same structure, which r²SCAN+rVV10 in our DFT code relaxed, mostly from a learned potential's proposal. Each element's binding energies are tied to one measured line, so the functionals' agreement on their size shows little, and it's their changes between members that test them. The runs have a frozen core, and on our test molecules r²SCAN's 2p shifts of Al, Si, P and S were on average 6 to 7% larger than all-electron PySCF's, by up to 0.6 eV, and some metals' were off by as large a share or more. A small shift whose initial- and final-state parts nearly cancel can be off by a larger one. A member with unlike atoms of an element gives the sort that its note names. Unless the quantity names an element, that atom can be of another element from one member to the next, as the one that binds comes first. Outside metals each face has its own zero, its vacuum level, so a change of binding energy between faces includes that of their potentials, and spectra wouldn't show it as it stands. Members can differ in their site and coverage, and their own records have the known errors."], "members": [{"member": "bare Co(0001)", "note": "2p3/2 of Cl, bonded to 3 Co of the surface; counted from free HCl's Cl bonded to H", "r²SCAN": -3.69, "RPBE": -3.87, "PBEsol": -3.54}, {"member": "bare Ru(0001)", "note": "2p3/2 of Cl, bonded to 3 Ru of the surface; counted from free HCl's Cl bonded to H", "r²SCAN": -3.48, "RPBE": -3.59, "PBEsol": -3.24}, {"member": "Ru(0001), with a quarter layer of O in hcp hollows (2×2)", "note": "2p3/2 of Cl, bonded to 3 Ru of the surface; counted from free HCl's Cl bonded to H", "r²SCAN": -3.68, "RPBE": -3.77, "PBEsol": -3.43}, {"member": "bare Mo(110)", "note": "2p3/2 of Cl, bonded to 3 Mo of the surface; counted from free HCl's Cl bonded to H", "r²SCAN": -3.38, "RPBE": -3.53, "PBEsol": -3.2}, {"member": "Mo(110), with half a layer of O in threefold hollows (2×1)", "note": "2p3/2 of Cl, bonded to 3 Mo of the surface; counted from free HCl's Cl bonded to H", "r²SCAN": -3.43, "RPBE": -3.56, "PBEsol": -3.25}, {"member": "bare W(110)", "note": "2p3/2 of Cl, bonded to 3 W of the surface; counted from free HCl's Cl bonded to H; its sort is unchecked against measurements", "r²SCAN": -2.89, "RPBE": -3.07, "PBEsol": -2.81}, {"member": "bare TiN(100)", "note": "2p3/2 of Cl, bonded to Ti of the surface; counted from free HCl's Cl bonded to H; its sort is unchecked against measurements", "r²SCAN": -6.64, "RPBE": -6.73, "PBEsol": -6.5}, {"member": "β-Si₃N₄(0001) with 6.0 NH₂ and 6.0 NH per nm²", "note": "2p3/2 of Cl (which has no bond to the surface); counted from free HCl's Cl bonded to H; its sort is unchecked against measurements", "r²SCAN": -6.04, "HSE06": -6.12, "PBEsol": -5.91}, {"member": "hydroxylated α-Al₂O₃(0001), with 15.3 bridging OH per nm²", "note": "2p3/2 of Cl (which has no bond to the surface); counted from free HCl's Cl bonded to H; its sort is unchecked against measurements", "r²SCAN": -5.55, "HSE06": -5.62, "PBEsol": -5.44}, {"member": "hydroxylated monoclinic HfO₂(-111), with 2.3 terminal OH and 2.3 bridging OH per nm²", "note": "2p3/2 of Cl, bonded to Hf of the surface; counted from free HCl's Cl bonded to H; its sort is unchecked against measurements", "r²SCAN": -4.53, "HSE06": -4.54, "PBEsol": -4.45}], "agreement": {"margin": 0.1, "all methods": {"on_each_member's_sign": {"agree": 10, "disagree": 0}, "on_each_pair's_order": {"agree": 41, "disagree": 0, "too_close_to_tell": 4}}, "PBEsol against r²SCAN": {"on_each_member's_sign": {"agree": 10, "disagree": 0}, "on_each_pair's_order": {"agree": 41, "disagree": 0, "too_close_to_tell": 4}, "mean_difference": 0.154, "mean_absolute_difference_as_percent_of_the_mean_size": 3.6, "mean_absolute_difference_in_changes_between_members_as_percent_of_their_mean_size": 4.8}, "RPBE against r²SCAN": {"on_each_member's_sign": {"agree": 7, "disagree": 0}, "on_each_pair's_order": {"agree": 17, "disagree": 0, "too_close_to_tell": 4}, "mean_difference": -0.133, "mean_absolute_difference_as_percent_of_the_mean_size": 3.4, "mean_absolute_difference_in_changes_between_members_as_percent_of_their_mean_size": 4.0}, "HSE06 against r²SCAN": {"on_each_member's_sign": {"agree": 3, "disagree": 0}, "on_each_pair's_order": {"agree": 3, "disagree": 0}, "mean_difference": -0.0533, "mean_absolute_difference_as_percent_of_the_mean_size": 1.0, "mean_absolute_difference_in_changes_between_members_as_percent_of_their_mean_size": 4.6}}}, {"quantity": "shift from the substrate's own line, of a surface atom that the species has changed, in eV", "methods_and_checks": ["Plane-wave PAW DFT in VASP 6.6.1, as the difference of total energies with and without a core hole, corrected on a surface for the hole's periodic images. Each functional takes the same structure, which r²SCAN+rVV10 in our DFT code relaxed, mostly from a learned potential's proposal. Each element's binding energies are tied to one measured line, so the functionals' agreement on their size shows little, and it's their changes between members that test them. The runs have a frozen core, and on our test molecules r²SCAN's 2p shifts of Al, Si, P and S were on average 6 to 7% larger than all-electron PySCF's, by up to 0.6 eV, and some metals' were off by as large a share or more. A small shift whose initial- and final-state parts nearly cancel can be off by a larger one. A member with unlike atoms of an element gives the sort that its note names. Unless the quantity names an element, that atom can be of another element from one member to the next, as the one that binds comes first. Outside metals each face has its own zero, its vacuum level, so a change of binding energy between faces includes that of their potentials, and spectra wouldn't show it as it stands. Members can differ in their site and coverage, and their own records have the known errors."], "members": [{"member": "bare Co(0001)", "note": "2p3/2 of surface Co bonded to 9 Co, and to Cl of the species; its own record has a doubt", "r²SCAN": -0.14, "RPBE": -0.19, "PBEsol": -0.2}, {"member": "bare Ru(0001)", "note": "3d5/2 of surface Ru bonded to 9 Ru, and to Cl of the species", "r²SCAN": -0.26, "RPBE": -0.25, "PBEsol": -0.22}, {"member": "Ru(0001), with a quarter layer of O in hcp hollows (2×2)", "note": "3d5/2 of surface Ru bonded to 9 Ru, and to Cl of the species", "r²SCAN": -0.4, "RPBE": -0.37, "PBEsol": -0.34}, {"member": "bare Mo(110)", "note": "3d5/2 of surface Mo bonded to 10 Mo, and to Cl of the species", "r²SCAN": -0.15, "RPBE": -0.17, "PBEsol": -0.16}, {"member": "Mo(110), with half a layer of O in threefold hollows (2×1)", "note": "3d5/2 of surface Mo bonded to H, O and 10 Mo, and to Cl of the species", "r²SCAN": 0.38, "RPBE": 0.33, "PBEsol": 0.33}, {"member": "bare W(110)", "note": "4f7/2 of surface W bonded to 10 W, and to Cl of the species; its sort is unchecked against measurements", "r²SCAN": -0.16, "RPBE": -0.15, "PBEsol": -0.14}, {"member": "bare TiN(100)", "note": "2p3/2 of surface Ti bonded to 5 N, and to Cl of the species; its sort is unchecked against measurements", "r²SCAN": 0.58, "RPBE": 0.49, "PBEsol": 0.48}, {"member": "β-Si₃N₄(0001) with 6.0 NH₂ and 6.0 NH per nm²", "note": "1s of surface N bonded to 3 H and Si; its sort is unchecked against measurements", "r²SCAN": 4.25, "HSE06": 4.27, "PBEsol": 3.99}, {"member": "hydroxylated α-Al₂O₃(0001), with 15.3 bridging OH per nm²", "note": "1s of surface O bonded to 2 H and 2 Al; its sort is unchecked against measurements", "r²SCAN": 3.12, "HSE06": 3.13, "PBEsol": 2.92}, {"member": "hydroxylated monoclinic HfO₂(-111), with 2.3 terminal OH and 2.3 bridging OH per nm²", "note": "4f7/2 of surface Hf bonded to 6 O, and to Cl of the species; its sort is unchecked against measurements", "r²SCAN": 0.08, "HSE06": 0.09, "PBEsol": 0.08}], "agreement": {"margin": 0.1, "all methods": {"on_each_member's_sign": {"agree": 9, "disagree": 0, "too_close_to_tell": 1}, "on_each_pair's_order": {"agree": 39, "disagree": 0, "too_close_to_tell": 6}}, "PBEsol against r²SCAN": {"on_each_member's_sign": {"agree": 9, "disagree": 0, "too_close_to_tell": 1}, "on_each_pair's_order": {"agree": 39, "disagree": 0, "too_close_to_tell": 6}, "mean_difference": -0.056, "mean_absolute_difference_as_percent_of_the_mean_size": 8.4, "mean_absolute_difference_in_changes_between_members_as_percent_of_their_mean_size": 7.6}, "RPBE against r²SCAN": {"on_each_member's_sign": {"agree": 7, "disagree": 0}, "on_each_pair's_order": {"agree": 15, "disagree": 0, "too_close_to_tell": 6}, "mean_difference": -0.0229, "mean_absolute_difference_as_percent_of_the_mean_size": 12.6, "mean_absolute_difference_in_changes_between_members_as_percent_of_their_mean_size": 12.7}, "HSE06 against r²SCAN": {"on_each_member's_sign": {"agree": 2, "disagree": 0, "too_close_to_tell": 1}, "on_each_pair's_order": {"agree": 3, "disagree": 0}, "mean_difference": 0.0133, "mean_absolute_difference_as_percent_of_the_mean_size": 0.5, "mean_absolute_difference_in_changes_between_members_as_percent_of_their_mean_size": 0.2}}}, {"quantity": "Cl 2p3/2 binding energy from the clean face's vacuum level, in eV", "methods_and_checks": ["Plane-wave PAW DFT in VASP 6.6.1, as the difference of total energies with and without a core hole, corrected on a surface for the hole's periodic images. Each functional takes the same structure, which r²SCAN+rVV10 in our DFT code relaxed, mostly from a learned potential's proposal. Each element's binding energies are tied to one measured line, so the functionals' agreement on their size shows little, and it's their changes between members that test them. The runs have a frozen core, and on our test molecules r²SCAN's 2p shifts of Al, Si, P and S were on average 6 to 7% larger than all-electron PySCF's, by up to 0.6 eV, and some metals' were off by as large a share or more. A small shift whose initial- and final-state parts nearly cancel can be off by a larger one. A member with unlike atoms of an element gives the sort that its note names. Unless the quantity names an element, that atom can be of another element from one member to the next, as the one that binds comes first. Outside metals each face has its own zero, its vacuum level, so a change of binding energy between faces includes that of their potentials, and spectra wouldn't show it as it stands. Members can differ in their site and coverage, and their own records have the known errors."], "members": [{"member": "β-Si₃N₄(0001) with 6.0 NH₂ and 6.0 NH per nm²", "note": "2p3/2 of Cl (which has no bond to the surface); its sort is unchecked against measurements", "r²SCAN": 201.35, "HSE06": 201.27, "PBEsol": 201.48}, {"member": "hydroxylated α-Al₂O₃(0001), with 15.3 bridging OH per nm²", "note": "2p3/2 of Cl (which has no bond to the surface); its sort is unchecked against measurements", "r²SCAN": 201.84, "HSE06": 201.77, "PBEsol": 201.95}, {"member": "hydroxylated monoclinic HfO₂(-111), with 2.3 terminal OH and 2.3 bridging OH per nm²", "note": "2p3/2 of Cl, bonded to Hf of the surface; its sort is unchecked against measurements", "r²SCAN": 202.86, "HSE06": 202.85, "PBEsol": 202.94}], "agreement": {"margin": 0.1, "all methods": {"on_each_member's_sign": {"agree": 3, "disagree": 0}, "on_each_pair's_order": {"agree": 3, "disagree": 0}}, "HSE06 against r²SCAN": {"on_each_member's_sign": {"agree": 3, "disagree": 0}, "on_each_pair's_order": {"agree": 3, "disagree": 0}, "mean_difference": -0.0533, "mean_absolute_difference_as_percent_of_the_mean_size": 0.0, "mean_absolute_difference_in_changes_between_members_as_percent_of_their_mean_size": 4.6}, "PBEsol against r²SCAN": {"on_each_member's_sign": {"agree": 3, "disagree": 0}, "on_each_pair's_order": {"agree": 3, "disagree": 0}, "mean_difference": 0.107, "mean_absolute_difference_as_percent_of_the_mean_size": 0.1, "mean_absolute_difference_in_changes_between_members_as_percent_of_their_mean_size": 3.3}}}]}